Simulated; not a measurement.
{"formula": "Y2NiCoO6", "space_group": "R-3", "property": "relaxed structure and formation energy", "method": {"name": "r²SCAN+U (U = 2.4 eV on Ni and 2.3 eV on Co)", "program": "dft", "known_error": "On oxides and halides with a U in our tests, it missed measured formation enthalpies by 0.03 eV per atom and volumes by 1% on average. Its competing phases and elements may have used any of our builds. Put on one zero, their energies agreed within 0.13 meV per atom in nine of ten, but about one magnetic run in fifty ended in another state."}, "notes": ["A learned potential took the relaxation's first steps, and DFT finished it. No distortion of lower symmetry was looked for, except any that an order of spins or orbitals brings, so the crystal may be unstable against one.", "The energies of the metals with a U, and of O₂, F₂ and Cl₂, each have a shift that is fitted to measured formation enthalpies.", "Through its 9 O, Y shares faces with 1 Ni and 1 Co, edges with 6 Y, 3 Ni and 3 Co, and corners with 6 Y. Through its 6 O, Ni shares faces with 2 Y, edges with 6 Y, and corners with 6 Co. Through its 6 O, Co shares faces with 2 Y, edges with 6 Y, and corners with 6 Ni.", "The formation energy is relative to hcp Y (ferromagnetic in r²SCAN, unlike the real metal; the moments lower that metal by about 40 meV per Y atom), Ni's fitted energy, Co's fitted energy and O₂'s fitted energy.", "In our tests on oxides, the gap in r²SCAN with a U missed measured ones by 0.5 eV on average, and was about as often too wide as too narrow.", "r²SCAN+U can choose the wrong magnetic order, or give one to a crystal that really has none."], "caution": "Some of these results are doubtful; see the notes after them.", "structure": {"cell": {"a": 5.409, "c": 12.546}, "sites": [["Y", "6c", 0, 0, 0.2544], ["Ni", "3a", 0, 0, 0], ["Co", "3b", 0, 0, 0.5], ["O", "18f", 0.0165, 0.4194, 0.2505]], "relaxed_in": "r²SCAN+U (U = 2.4 eV on Ni and 2.3 eV on Co)", "before_relaxation": {"source": "a guess, made by putting other elements into another crystal's structure, and relaxing or resizing it with learned potentials", "space_group": "R-3", "cell": {"a": 5.356, "c": 12.478}, "sites": [["Y", "6c", 0, 0, 0.2527], ["Ni", "3a", 0, 0, 0], ["Co", "3b", 0, 0, 0.5], ["O", "18f", 0.0075, 0.4171, 0.2505]]}}, "values": {"formation_energy_eV_per_atom": -2.509, "energy_above_hull_meV_per_atom": 49, "band_gap_eV": 0.94, "gap_is_direct": false, "least_direct_gap_eV": 1.18, "density_g_per_cm3": 6.13, "volume_Å3_per_atom": 10.6, "magnetic_order": "ferromagnetic", "kind_of_order_is_decided_in_this_method": true, "net_moment_μB_per_formula_unit": 3.0, "dimensions_of_bonding": 3, "is_polar": false, "nearest_neighbours_Å": {"Co–O": 1.88, "Ni–O": 2.0, "Y–O": 2.23}, "neighbours": {"Y": "9 O (3 at 2.23, 3 at 2.56 and 3 at 2.75 Å) [3 more O at 3.19 Å]", "Ni": "6 O at 2.00 Å [NiO₆ octahedron, angles 85 to 95°]", "Co": "6 O at 1.88 Å [CoO₆ octahedron]", "O": "1 Co at 1.88 Å, 1 Ni at 2.00 Å and 3 Y (1 at 2.23, 1 at 2.56 and 1 at 2.75 Å)"}, "shortest_distances_of_other_pairs_Å": {"Y–Co": 3.08, "Y–Ni": 3.19, "Y–Y": 3.7, "Ni–Co": 3.76}, "lowest_mixture_of_other_formulas": [{"formula": "YCoO3", "space_group": "P2_1/m", "share_of_atoms": 0.5, "formation_energy_eV_per_atom": -2.606, "structure_is_from": "our own calculations"}, {"formula": "YNiO3", "space_group": "Pnma", "share_of_atoms": 0.5, "formation_energy_eV_per_atom": -2.508, "structure_is_from": "the Materials Project"}], "energy_above_that_mixture_meV_per_atom": 48}, "notes_on_the_results": {"notes": ["The hull is built from a list of measured and predicted phases of these elements, in the same method. Most of those were relaxed by a learned potential and then loosely by DFT, which in a few left the potential's cell as it was. Where a further search of such a phase's structure and magnetic order ended lower and lowers the hull, that result counts.", "The crystal lies 49 meV per atom above another structure of this formula, one built by analogy with a form of Sm₂NiCoO₆, in space group P2_1/c. That structure has a formation energy of −2.558 eV per atom and 10.7 Å³ per atom, and is listed with 20 atoms in its primitive cell. On its own mesh of k-points, that structure's gap is 1.0 eV in r²SCAN+U (a full calculation may find another magnetic order, and a gap that differs by about 1 eV).", "The relaxed crystal is itself among the listed phases, one built by analogy with a form of La₂NiCoO₆.", "Occupations of the d shells' natural orbitals, out of 1 for each spin, with U = 2.3 eV on Co and 2.4 eV on Ni: Ni, majority 1.00 × 2, 0.99, 0.95 × 2 and minority 0.99 × 3, 0.18 × 2; Co, majority 1.00 × 3, 0.63 × 2 and minority 0.99 × 2, 0.34 × 2, 0.17.", "The electrons with a U may settle in several states, and this is the lowest that a search found in this cell.", "The band gap is indirect, from the zone-boundary point k = (0.5, 0, 0.5) to a point near k = (0.01, 0.33, 0.86). Both edges of the gap belong to the majority spin. The least direct gap within one spin lies at the zone-boundary point k = (0.5, 0, 0.5). Here k is in the reciprocal axes of the conventional cell."]}, "run_times": {"relaxation_and_ground_state": ["The learned potential PET-OMat, first guess at the structure, which DFT may not use (10 atoms): 10 s on 4 vCPUs (AMD EPYC).", "r²SCAN+U single point, 15 runs: from 6 s (10 atoms, 98 k-points, light settings) to 23 s (20 atoms, 49 k-points, spin-polarised, light settings) on 4 vCPUs (AMD EPYC), summing to 2.9 min.", "r²SCAN+U single point, 11 runs (spin-polarised): from 11 s (10 atoms, 8×8×8 k-mesh) to 82 s (40 atoms, 128 k-points) on 16 vCPUs (AMD EPYC), summing to 4.7 min.", "r²SCAN+U search for the lowest filling of the orbitals, 3 runs (10 atoms, 3×3×3 k-mesh, spin-polarised, light settings): 7 to 43 s each on 4 vCPUs (AMD EPYC), summing to 84 s.", "r²SCAN+U relaxation, 4 runs: from 7 s (10 atoms, 7×7×7 k-mesh, 2 steps) to 44 s (40 atoms, 24 k-points, spin-polarised, 6 steps) on 16 vCPUs (AMD EPYC), summing to 91 s.", "r²SCAN+U relaxation (10 atoms, 98 k-points, 7 steps): 15 s on 4 vCPUs (AMD EPYC).", "r²SCAN+U single point with band energies, 3 runs (10 atoms, 8×8×8 k-mesh, spin-polarised): from 10 s (bands at 41 k-points) to 13 s (bands at 15 k-points) on 16 vCPUs (AMD EPYC), summing to 35 s.", "Together these used 2.1 vCPU-hours."]}}